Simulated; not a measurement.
{"formula": "Zr2TiNiPd3As4", "space_group": "Pm", "property": "plasma frequency and Fermi velocity", "method": {"name": "r²SCAN", "program": "The DFT code and BoltzTraP2 26.3.1", "known_error": "In our tests on 28 metals, its plasma frequencies missed the measured ones by 13% in the median and were mostly too high, most of all in the magnets Fe and FeSn, at 1.7 and 2.6 times the measured."}, "notes": ["BoltzTraP2 interpolated the bands from 774 irreducible k-points. The sums over the Fermi surface are at 300 K, without spin–orbit coupling. The plasma frequency is Drude's, unscreened. All electrons are taken to have one mean free path λ, which isn't calculated. Correlations that make electrons heavier are left out."], "caution": "Some of these results are doubtful; see the notes after them.", "values": {"plasma_frequency_eV": 1.01, "rms_fermi_velocity_1e5_m_per_s": 1.92, "resistivity_times_mean_free_path_1e-16_ohm_m2": 101, "lowest_plasma_frequency_eV": 0.78, "highest_plasma_frequency_eV": 1.17, "resistivity_times_mean_free_path_along_best_axis_1e-16_ohm_m2": 70.8, "resistivity_times_mean_free_path_along_worst_axis_1e-16_ohm_m2": 161}, "structure": {"cell": {"a": 6.607, "b": 3.852, "c": 7.448, "beta": 90.15}, "sites": [["Zr", "1a", 0, 0, 0], ["Zr", "1a", 0.4923, 0, 0.1446], ["Ti", "1b", 0.5629, 0.5, 0.5217], ["Ni", "1a", 0.4086, 0, 0.7703], ["Pd", "1a", 0.9015, 0, 0.3906], ["Pd", "1b", 0.1907, 0.5, 0.2644], ["Pd", "1b", 0.6607, 0.5, 0.888], ["As", "1a", 0.2949, 0, 0.4731], ["As", "1a", 0.7852, 0, 0.699], ["As", "1b", 0.2729, 0.5, 0.9179], ["As", "1b", 0.7806, 0.5, 0.2099]], "relaxed_in": "r²SCAN", "starting_structure": "a calculated one from the Open Quantum Materials Database"}, "ground_state": {"method": "r²SCAN", "program": "dft", "energy_above_hull_meV_per_atom": 36, "magnetic_order": "none"}, "notes_on_the_results": {"notes": ["The plasma frequency is 1.17 eV along b, 1.04 at 12° from [101] and 0.78 at 18° from [10−1], with a root mean square of 1.01. On their own k-mesh, these sums have 0.18 states per eV and atom at the Fermi level.", "The resistivity times λ is 70.8 × 10⁻¹⁶ Ω m² along b, 106 at 10° from [101] and 161 at 17° from [10−1], with a harmonic mean of 101.", "In this method it has few carriers, whose number rests on a slight overlap of the bands, so these figures are only rough."]}, "run_times": {"this_property": ["r²SCAN single point with band energies, 5 runs (11 atoms, 240 k-points): from 18 s (bands at 110 k-points) to 63 s (bands at 774 k-points) on 16 vCPUs (Intel Xeon), summing to 3.2 min.", "BoltzTraP2, band interpolation and Boltzmann transport, 3 runs (11 atoms, 4 bands): from 2 s (110 irreducible k-points) to 4 s (774 irreducible k-points) on 4 vCPUs (Intel Xeon), summing to 9 s.", "Together these used 52 vCPU-minutes."]}}